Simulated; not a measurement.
{"formula": "Hf6RuIr5", "space_group": "P2/m", "property": "Bader charges", "method": {"name": "r²SCAN, with Bader's analysis of the density", "program": "our DFT code", "known_error": "In our tests on over 100 crystals, our DFT code's and VASP's mean charges of an element differed by 0.01 e in the median, and by about 0.3 e at most, in perchlorates, where our DFT code's match a calculation with all the electrons."}, "notes": ["Sites are numbered by element in the order of the structure's list, and are given only where an element's atoms differ by 0.05 e or more.", "A Bader charge is not an oxidation state: in a salt it's usually smaller, and in an alloy it also counts how the atoms share the space.", "Our own script averages the atoms' charges, and gives any maximum of the density on a bond between two like atoms of a non-metal or metalloid to those atoms.", "Electrons between the atoms, as in an electride, count as an atom's unless the density has a maximum there.", "The values leave out spin–orbit coupling."], "structure": {"cell": {"a": 4.732, "b": 6.201, "c": 7.32, "beta": 104.92}, "sites": [["Hf", "2i", 0, 0.2502, 0], ["Hf", "4o", 0.3587, 0.2499, 0.6626], ["Ru", "1d", 0.5, 0, 0], ["Ir", "1e", 0.5, 0.5, 0], ["Ir", "2m", 0.1183, 0, 0.317], ["Ir", "2n", 0.1148, 0.5, 0.3179]], "relaxed_in": "r²SCAN", "starting_structure": "a calculated one from the Alexandria database"}, "values": {"mean_charges_e": {"Hf": 1.72, "Ru": -1.23, "Ir": -1.82}, "charges_of_unlike_sites_e": {"Ir1": -1.84, "Ir2": -1.87, "Ir3": -1.76}, "mean_basin_volumes_Å3": {"Hf": 12.4, "Ru": 20.0, "Ir": 22.6}}, "ground_state": {"method": "r²SCAN", "program": "our DFT code", "energy_above_hull_meV_per_atom": 73, "magnetic_order": "none"}, "run_times": {"this_property": ["Our DFT code, r²SCAN single point with Bader charges (12 atoms, 420 k-points): 43 s on 16 vCPUs (Intel Xeon)."]}}